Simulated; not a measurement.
{"formula": "Ga4SnS7", "space_group": "Pmn2_1", "property": "electric field gradients and quadrupole couplings", "method": {"name": "r²SCAN", "program": "dft", "known_error": "In our tests on 74 crystals, 83 quadrupole couplings of various elements lay typically 10% from the measured ones, and within 25% four times in five, though small ones can be far off."}, "notes": ["The gradients are for atoms at rest. Vzz is the tensor's principal value of largest size. A coupling is the size of eQVzz/h, for the isotope's tabulated quadrupole moment Q (Stone, IAEA, INDC(NDS)-0833, 2021). A site's number counts its element's sites in the structure's order.", "Spin–orbit coupling is left out, which can move the gradients at and beside Sn. In our tests it moved some heavy elements' by next to nothing, and Bi's in Bi₂Se₃ by over half.", "The remaining notes are on the crystal's structure and ground state.", "The gap in r²SCAN is typically 20 to 30% too narrow, by our tests."], "caution": "The crystal's structure or ground state is in some doubt; see the notes after the results.", "values": {"sites": {"Ga1": {"Vzz_1e21_V_per_m2": -5.33, "asymmetry": 0.07, "Vzz_axis": "towards a neighbouring S", "isotope": "69Ga", "quadrupole_coupling_size_MHz": 22.0, "highest_NQR_line_MHz": 11.0}, "Ga2": {"Vzz_1e21_V_per_m2": -6.32, "asymmetry": 0.37, "Vzz_axis": "towards a neighbouring S", "isotope": "69Ga", "quadrupole_coupling_size_MHz": 26.1, "highest_NQR_line_MHz": 13.4}, "Sn": {"Vzz_1e21_V_per_m2": -14.7, "asymmetry": 0.49}, "S1": {"Vzz_1e21_V_per_m2": -10.4, "asymmetry": 0.19, "isotope": "33S", "quadrupole_coupling_size_MHz": 17.5, "highest_NQR_line_MHz": 8.78}, "S2": {"Vzz_1e21_V_per_m2": -8.16, "asymmetry": 0.39, "isotope": "33S", "quadrupole_coupling_size_MHz": 13.7, "highest_NQR_line_MHz": 7.02}, "S3": {"Vzz_1e21_V_per_m2": -14.2, "asymmetry": 0.56, "isotope": "33S", "quadrupole_coupling_size_MHz": 23.9, "highest_NQR_line_MHz": 12.5}, "S4": {"Vzz_1e21_V_per_m2": -9.65, "asymmetry": 0.02, "isotope": "33S", "quadrupole_coupling_size_MHz": 16.2, "highest_NQR_line_MHz": 8.09}}}, "structure": {"cell": {"a": 14.922, "b": 6.37, "c": 6.007}, "sites": [["Ga", "4b", 0.1233, 0.1581, 0], ["Ga", "4b", 0.2464, 0.6798, 0.007], ["Sn", "2a", 0, 0.4801, 0.5355], ["S", "2a", 0, 0.3497, 0.1034], ["S", "4b", 0.1194, 0.1796, 0.6155], ["S", "4b", 0.121, 0.8293, 0.121], ["S", "4b", 0.2491, 0.6681, 0.6195]], "relaxed_in": "r²SCAN", "starting_structure": "a calculated one from the Alexandria database"}, "ground_state": {"method": "r²SCAN", "program": "dft", "energy_above_hull_meV_per_atom": 11, "magnetic_order": "none"}, "notes_on_the_results": {"notes": ["By Löwdin's projections, Ga1's p orbital along the axis of Vzz holds 0.58 electrons, and the two across it 0.54 each on average; Ga2's p orbital along the axis of Vzz holds 0.59 electrons, and the two across it 0.54 each on average. These counts move charge from anions to cations, so they compare only between sites with like neighbours, and to about 0.03 electron. In our tests an imbalance of under 0.2 electron followed the gradient poorly.", "The remaining notes are on the crystal's structure and ground state.", "The crystal lies 11 meV per atom above another structure of this formula, a measured one (COD 4001920) in space group Pc."]}, "run_times": {"this_property": ["r²SCAN single point with electric field gradients (24 atoms, 72 k-points): 22 s on 16 vCPUs (AMD EPYC).", "r²SCAN single point (24 atoms, 72 k-points): 42 s on 16 vCPUs (AMD EPYC).", "Together these used 17 vCPU-minutes."]}}